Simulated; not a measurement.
{"formula": "BaUPO2", "space_group": "Cmcm", "property": "electric field gradients and quadrupole couplings", "method": {"name": "r²SCAN", "program": "dft", "known_error": "In our tests on 74 crystals, none a known magnet or with a U, 83 quadrupole couplings lay typically 10% from the measured ones, but small ones can be far off, and in four salts with nearly degenerate d orbitals Fe's Mössbauer splittings were mostly 1.6 to 3 times too large."}, "notes": ["The gradients are for atoms at rest. Vzz is the tensor's principal value of largest size. A coupling is the size of eQVzz/h, for the isotope's tabulated quadrupole moment Q (Stone, IAEA, INDC(NDS)-0833, 2021).", "Spin–orbit coupling is left out, which can move the gradients at and beside U. In our tests it moved some heavy elements' by next to nothing, and Bi's in Bi₂Se₃ by over half.", "The gradients are those of the magnetic state, whose order, uneven filling of the orbitals or slight distortion can give a site a gradient or an asymmetry that the structure's symmetry forbids. Where it makes a site's atoms differ, the largest is given. An NQR line leaves out the hyperfine field of that order, which would split it.", "The remaining notes are on the crystal's structure and ground state.", "A partly filled 5f shell has several states in r²SCAN, and a calculation can end in one that is up to 0.1 eV per atom above the lowest, with another gap and another ranking of the magnetic orders.", "The ground state's moments on uranium are the spins alone, without the orbital moments that spin–orbit coupling brings. The real moments on uranium, and their order, may be quite different, or they may vanish.", "r²SCAN puts the filled 5f levels of uranium too high and the empty ones too low, so the real gap may be much wider than r²SCAN's, as it was by 1.5 to 2 eV in our tests of three dioxides.", "The ground state's two gaps alone don't show whether spin–orbit coupling has inverted the bands.", "With spin–orbit coupling a gap in r²SCAN is usually too narrow, unless the bands are inverted, so it needn't be nearer the real one than the gap without.", "r²SCAN can choose the wrong magnetic order, or give one to a crystal that really has none."], "caution": "Some of these results are doubtful; see the notes after them.", "structure": {"cell": {"a": 4.095, "b": 12.618, "c": 8.055}, "sites": [["Ba", "4c", 0, 0.2695, 0.25], ["U", "4a", 0, 0, 0], ["P", "4c", 0, 0.5387, 0.25], ["O", "8f", 0, 0.1487, 0.5517]], "relaxed_in": "r²SCAN", "starting_structure": "a guess, made by putting other elements into another crystal's structure, and relaxing or resizing it with learned potentials"}, "values": {"sites": {"Ba": {"Vzz_1e21_V_per_m2": 2.23, "asymmetry": 0.84, "isotope": "137Ba", "quadrupole_coupling_size_MHz": 12.7, "highest_NQR_line_MHz": 7.09}, "U": {"Vzz_1e21_V_per_m2": null}, "P": {"Vzz_1e21_V_per_m2": -1.63, "asymmetry": 0.14}, "O": {"Vzz_1e21_V_per_m2": 0.29, "asymmetry": 0.92, "Vzz_axis": "at 18° to its shortest bond (to U)", "isotope": "17O", "quadrupole_coupling_size_MHz": 0.179, "highest_NQR_line_MHz": 0.048}}}, "ground_state": {"method": "r²SCAN", "program": "dft", "energy_above_hull_meV_per_atom": 0, "magnetic_order": "antiferromagnetic"}, "notes_on_the_results": {"notes": ["In 10²¹ V/m², Vzz comes out as −28.1 (asymmetry 0.10) at U. That isn't given as a value, since the f shell may be partly filled, and this calculation can't be relied on for which of its orbitals are filled.", "By Löwdin's projections, O's p orbital along the axis of Vzz holds 1.52 electrons, and the two across it 1.59 each on average. These counts move charge from anions to cations, so they compare only between sites with like neighbours, and to about 0.03 electron. In our tests an imbalance of under 0.2 electron followed the gradient poorly.", "Where the asymmetry is near 1, Vzz's sign and axis say little.", "The remaining notes are on the crystal's structure and ground state.", "Against the structure on which the magnetic orders were first compared, the lowest one's relaxation strains the crystal by up to 1.5% and shifts atoms by up to 0.05 Å."]}, "run_times": {"this_property": ["r²SCAN single point with electric field gradients (20 atoms, 240 k-points, spin-polarised): 8.4 min on 16 vCPUs (Intel Xeon).", "r²SCAN single point (20 atoms, 240 k-points, spin-polarised): 8.0 min on 16 vCPUs (Intel Xeon).", "Together these used 4.4 vCPU-hours."]}}